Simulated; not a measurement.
{"formula": "Y2VO5", "space_group": "C2/c", "property": "core-level shift in X-ray photoemission", "of": {"line": "V 2p", "reference": "vanadium, in space group 229"}, "method": {"name": "r²SCAN without a U or spin–orbit coupling, with a core electron taken out of one atom in a supercell of 96 atoms, and the valence electrons relaxed (ΔSCF). Our own script subtracts the reference crystal's result", "program": "VASP 6.6.1, with our DFT code and pydefect 0.10.1 for a charged supercell's images", "known_error": "Our only tests on magnets were ten lines of Fe, Co, Ni, NiO, Co₃Sn₂S₂, CuBi₂O₄ and VN (to which r²SCAN gives moments), of which divalent Cu's lay 1.5 eV below the measured one, and the others from 0.7 below to 0.4 above, while in ionic oxides without moments most lines were about 1 eV too high."}, "notes": ["The hole leaves the supercell charged. The screening part includes a correction of +0.42 eV for its periodic images, with the electrons' permittivity of 4.3 to 4.7 that our DFT code gives in PBEsol+U.", "Counted from the valence band's top, as the known error's measurements of such crystals are too, a shift tells as much of that top as of the atom's charge. Counted from the Fermi level, as most spectra are, the line would lie higher by up to that top's real distance from the conduction band. The top is r²SCAN's, whose error differs between kinds of state, so a small shift between two crystals with unlike tops may be the functional's.", "A positive shift is a higher binding energy than the reference's. The initial-state part is from the level's depth in the ground state, and the screening part is positive where the hole is screened less well than in the reference. Satellites, vibrations and surfaces are left out.", "The level's depth is from the crystal's own cell, and the screening part from two runs of the supercell with the same settings, with the hole and without. There the hole's atom is a species of its own, and the others may have softer PAW files.", "The reference was calculated at its measured structure.", "The remaining notes are on the crystal's structure and ground state.", "r²SCAN+U can choose the wrong magnetic order, or give one to a crystal that really has none.", "A U can give moments to a compound with one d electron that really has none, as it does the metal SrVO₃, and VO₂, whose ions really pair."], "caution": "Some of these results are doubtful; see the notes after them.", "values": {"binding_energy_shift_eV": null, "counted_from": "the valence band's top", "reference_counted_from": "the Fermi level"}, "structure": {"cell": {"a": 15.083, "b": 6.828, "c": 10.261, "beta": 121.76}, "sites": [["Y", "8f", 0.0326, 0.2396, 0.4558], ["Y", "8f", 0.1339, 0.1418, 0.8328], ["V", "8f", 0.1856, 0.4037, 0.3102], ["O", "8f", 0.0202, 0.1036, 0.903], ["O", "8f", 0.0781, 0.515, 0.1473], ["O", "8f", 0.1115, 0.191, 0.3084], ["O", "8f", 0.194, 0.1595, 0.6675], ["O", "8f", 0.2064, 0.4299, 0.9577]], "relaxed_in": "r²SCAN+U (U = 1 eV on V)", "starting_structure": "a calculated one from the Materials Project"}, "ground_state": {"method": "r²SCAN+U", "program": "our DFT code", "energy_above_hull_meV_per_atom": 68, "magnetic_order": "ferromagnetic", "kind_of_order_is_decided_in_this_method": false}, "notes_on_the_results": {"notes": ["Without any hole, VASP's electrons ended with other moments or a much narrower gap, and so not in the crystal's own state. These numbers are that other state's, and aren't counted as this crystal's values.", "These are the figures that aren't counted. V: 514.03 eV, which is 1.93 higher than in vanadium: +1.73 from the level's depth in the ground state, and +0.20 from the screening of the hole.", "The spins were started in the crystal's ferromagnetic order, but without its U. The reference, vanadium, is calculated with no moments allowed, so any shift includes what the moments themselves do. The calculated moment on V, if it is real, would split the line into a multiplet. That is left out, since the level is averaged over both spins, so a spectrum's tallest peak may lie elsewhere. The hole changes its atom's valence moment from 0.7 to 1.5 μB. A real line then has satellites, and this is the energy of its best screened part.", "In r²SCAN, whose gaps are usually too narrow, the hole pulls an empty level down to the valence band, and 0.5 electrons fall into it. That makes the energy less sure than usual. If a real hole does so too, its line has satellites, and this is the energy of its best screened part.", "The remaining notes are on the crystal's structure and ground state.", "The magnetic order is undecided, since the lowest states are too close to rank with confidence.", "The gap depends on the order: in r²SCAN+U and on the same k-points, another state, with opposed spins and no net moment, has a gap that is 0.10 eV wider."]}, "run_times": {"this_property": ["Our DFT code, PBEsol+U DFPT permittivity and Born charges with their ground state (32 atoms, 100 k-points, spin-polarised): 15 min on 32 vCPUs (AMD EPYC).", "pydefect, image-charge correction: 1 s on 4 vCPUs (AMD EPYC).", "Its runs, timed or not, include those on its reference."]}}